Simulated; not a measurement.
{"material": "amorphous Y₀.₈Nb₀.₂O₁.₇ on GaN", "family": "amorphous insulators on GaN and silicon carbide", "design": {"channel": "GaN", "host": "Y", "guest": "Nb", "share": 0.2, "nitrogen": 0}, "what": "one periodic stack of amorphous Y₀.₈Nb₀.₂O₁.₇ and GaN(0001), with two interfaces", "formula": "Ga120Nb8Y32H18N120O77", "method": "Quenched from the melt with the learned potential PET-MAD, and partly relaxed in r²SCAN with the channel's inner planes held. The barriers use this stack's line-up, HSE06 edges for the channel, and dielectric-dependent PBE0 edges for the vibrating glass. The channel is two mirrored halves, whose backs are capped with hydrogen and face each other across a gap.", "check_against_measurements": {"summary": "Barriers for holes were compared with 18 photoemission values from three groups, mostly of simple oxides on GaN. A change of insulator within one group's values was 0.63 eV off, against 1.03 eV for predicting no change, but among the metal oxides alone it was hardly better than predicting no change. Barriers for electrons failed the same check (1.6 eV off, no better than no change), and oxynitrides, the interface's own dipole and the other properties are unchecked.", "properties": {"barrier for holes": {"bar": "missed, with an error in a change of 0.63 eV, where 0.5 was allowed and predicting no change gives 1.03", "least_change_taken_as_resolved": "0.65 eV"}}, "failed": {"barrier for electrons": "an error in a change of 1.63 eV, against a bar of 0.50 and 1.60 for predicting no change"}}, "known_limit": "Against 12 measured cases on GaN and SiC, ten of this method's conduction edges were within about 0.8 eV, as often high as low. MgO's was about 3 eV too low, and that of an oxide of Al and Ti 1.5 eV too high. So a change in the barrier for electrons between insulators was no better than predicting none.", "caveats": ["By our own rule, a cell is partly crystallised if its cations' strongest Bragg peak is over half a perfect crystal's. Glassy ones have 0.15 to 0.4 of it, and some lie between.", "The hybrid's gaps of these glasses can miss those of real films by about 2 eV either way. Silica's is 9.9 eV against a measured 8.9 (Afanas'ev and Stesmans, 2000), and MgO's barriers on GaN are 2.3 eV for holes and 0.1 for electrons, against a measured 1.2 and 2.8 (Supardan and colleagues, 2019)."], "quench_ps": 13.8, "partly_crystallised": false, "strongest_bragg_peak_of_the_cations": 0.21, "barriers_ev": {"electrons": 1.17, "holes": 1.278}, "r2scan_gap_at_one_k_point_ev": 2.344, "largest_force_left_ev_angstrom": 0.112, "structure_from_learned_potential": {"lattice_angstrom": [[9.567, 5.524, 0.0], [-9.567, 5.524, 0.0], [0.0, 0.0, 48.22]], "sites_fractional": [["Ga", 0.9992, 0.4939, 0.5818], ["Ga", 0.1649, 0.835, 0.5829], ["Ga", 0.0012, 0.0101, 0.5819], ["Ga", 0.1704, 0.3369, 0.5819], ["Ga", 0.3333, 0.6725, 0.5826], ["Ga", 0.3325, 0.1721, 0.5834], ["Ga", 0.5005, 0.5052, 0.5834], ["Ga", 0.6651, 0.8343, 0.5813], ["Ga", 0.5004, 0.0034, 0.5785], ["Ga", 0.6675, 0.3407, 0.5799], ["Ga", 0.8367, 0.6715, 0.5838], ["Ga", 0.8284, 0.1652, 0.5802], ["N", 0.1649, 0.6668, 0.5691], ["N", 0.3309, 0.0041, 0.5693], ["N", 0.1701, 0.1717, 0.5681], ["N", 0.3357, 0.5067, 0.5692], ["N", 0.4997, 0.8356, 0.5678], ["N", 0.4991, 0.3382, 0.5692], ["N", 0.6684, 0.6673, 0.5692], ["N", 0.8288, 0.9998, 0.5678], ["N", 0.6659, 0.1733, 0.5671], ["N", 0.8361, 0.505, 0.569], ["N", 0.0003, 0.8389, 0.5696], ["N", 0.0001, 0.3288, 0.5682], ["Ga", 0.1668, 0.6668, 0.5285], ["Ga", 0.3318, 0.0007, 0.5283], ["Ga", 0.1672, 0.1673, 0.528], ["Ga", 0.3339, 0.5011, 0.5285], ["Ga", 0.5, 0.8328, 0.5276], ["Ga", 0.4991, 0.3339, 0.5283], ["Ga", 0.6671, 0.6662, 0.5286], ["Ga", 0.8328, 0.9996, 0.5277], ["Ga", 0.6671, 0.1679, 0.5271], ["Ga", 0.8343, 0.5015, 0.5282], ["Ga", 0.9998, 0.8339, 0.5288], ["Ga", 0.0005, 0.3328, 0.5279], ["N", 0.0, 0.5, 0.5147], ["N", 0.1667, 0.8333, 0.5147], ["N", 0.0, 0.0, 0.5147], ["N", 0.1667, 0.3333, 0.5147], ["N", 0.3333, 0.6667, 0.5147], ["N", 0.3333, 0.1667, 0.5147], ["N", 0.5, 0.5, 0.5147], ["N", 0.6667, 0.8333, 0.5147], ["N", 0.5, 0.0, 0.5147], ["N", 0.6667, 0.3333, 0.5147], ["N", 0.8333, 0.6667, 0.5147], ["N", 0.8333, 0.1667, 0.5147], ["Ga", 0.0, 0.5, 0.4741], ["Ga", 0.1667, 0.8333, 0.4741], ["Ga", 0.0, 0.0, 0.4741], ["Ga", 0.1667, 0.3333, 0.4741], ["Ga", 0.3333, 0.6667, 0.4741], ["Ga", 0.3333, 0.1667, 0.4741], ["Ga", 0.5, 0.5, 0.4741], ["Ga", 0.6667, 0.8333, 0.4741], ["Ga", 0.5, 0.0, 0.4741], ["Ga", 0.6667, 0.3333, 0.4741], ["Ga", 0.8333, 0.6667, 0.4741], ["Ga", 0.8333, 0.1667, 0.4741], ["N", 0.1667, 0.6667, 0.4609], ["N", 0.3333, 1.0, 0.4609], ["N", 0.1667, 0.1667, 0.4609], ["N", 0.3333, 0.5, 0.4609], ["N", 0.5, 0.8333, 0.4609], ["N", 0.5, 0.3333, 0.4609], ["N", 0.6667, 0.6667, 0.4609], ["N", 0.8333, 1.0, 0.4609], ["N", 0.6667, 0.1667, 0.4609], ["N", 0.8333, 0.5, 0.4609], ["N", 0.0, 0.8333, 0.4609], ["N", 1.0, 0.3333, 0.4609], ["Ga", 0.1667, 0.6667, 0.4203], ["Ga", 0.3333, 1.0, 0.4203], ["Ga", 0.1667, 0.1667, 0.4203], ["Ga", 0.3333, 0.5, 0.4203], ["Ga", 0.5, 0.8333, 0.4203], ["Ga", 0.5, 0.3333, 0.4203], ["Ga", 0.6667, 0.6667, 0.4203], ["Ga", 0.8333, 1.0, 0.4203], ["Ga", 0.6667, 0.1667, 0.4203], ["Ga", 0.8333, 0.5, 0.4203], ["Ga", 0.0, 0.8333, 0.4203], ["Ga", 1.0, 0.3333, 0.4203], ["N", 0.0, 0.5, 0.407], ["N", 0.1667, 0.8333, 0.407], ["N", 0.0, 0.0, 0.407], ["N", 0.1667, 0.3333, 0.407], ["N", 0.3333, 0.6667, 0.407], ["N", 0.3333, 0.1667, 0.407], ["N", 0.5, 0.5, 0.407], ["N", 0.6667, 0.8333, 0.407], ["N", 0.5, 0.0, 0.407], ["N", 0.6667, 0.3333, 0.407], ["N", 0.8333, 0.6667, 0.407], ["N", 0.8333, 0.1667, 0.407], ["Ga", 0.0, 0.5, 0.3664], ["Ga", 0.1667, 0.8333, 0.3664], ["Ga", 0.0, 0.0, 0.3664], ["Ga", 0.1667, 0.3333, 0.3664], ["Ga", 0.3333, 0.6667, 0.3664], ["Ga", 0.3333, 0.1667, 0.3664], ["Ga", 0.5, 0.5, 0.3664], ["Ga", 0.6667, 0.8333, 0.3664], ["Ga", 0.5, 0.0, 0.3664], ["Ga", 0.6667, 0.3333, 0.3664], ["Ga", 0.8333, 0.6667, 0.3664], ["Ga", 0.8333, 0.1667, 0.3664], ["N", 0.1667, 0.6667, 0.3532], ["N", 0.3333, 1.0, 0.3532], ["N", 0.1667, 0.1667, 0.3532], ["N", 0.3333, 0.5, 0.3532], ["N", 0.5, 0.8333, 0.3532], ["N", 0.5, 0.3333, 0.3532], ["N", 0.6667, 0.6667, 0.3532], ["N", 0.8333, 1.0, 0.3532], ["N", 0.6667, 0.1667, 0.3532], ["N", 0.8333, 0.5, 0.3532], ["N", 0.0, 0.8333, 0.3532], ["N", 1.0, 0.3333, 0.3532], ["H", 0.3333, 1.0, 0.332], ["H", 0.1667, 0.1667, 0.332], ["H", 0.3333, 0.5, 0.332], ["H", 0.5, 0.8333, 0.332], ["H", 0.6667, 0.6667, 0.332], ["H", 0.6667, 0.1667, 0.332], ["H", 0.8333, 0.5, 0.332], ["H", 0.0, 0.8333, 0.332], ["H", 1.0, 0.3333, 0.332], ["Ga", 0.007, 0.5004, 0.0024], ["Ga", 0.1746, 0.8318, 0.0004], ["Ga", 0.9981, 0.9979, 0.0001], ["Ga", 0.1738, 0.3369, 0.0007], ["Ga", 0.3364, 0.6678, 0.9995], ["Ga", 0.3291, 0.1617, 0.9994], ["Ga", 0.5036, 0.4996, 0.9972], ["Ga", 0.6604, 0.8364, 0.9984], ["Ga", 0.5041, 0.0124, 0.9992], ["Ga", 0.6729, 0.3362, 0.9992], ["Ga", 0.8394, 0.6726, 0.0013], ["Ga", 0.8392, 0.1684, 0.0005], ["N", 0.1703, 0.665, 0.0142], ["N", 0.3349, 0.0027, 0.0143], ["N", 0.1655, 0.1666, 0.013], ["N", 0.3409, 0.5025, 0.0131], ["N", 0.4981, 0.8396, 0.0132], ["N", 0.5022, 0.3313, 0.0114], ["N", 0.668, 0.6693, 0.0114], ["N", 0.8318, 0.9984, 0.0132], ["N", 0.6758, 0.1739, 0.013], ["N", 0.8372, 0.502, 0.0132], ["N", 0.0067, 0.8355, 0.0137], ["N", 0.0054, 0.3339, 0.014], ["Ga", 0.1679, 0.6671, 0.0542], ["Ga", 0.3338, 0.0005, 0.0539], ["Ga", 0.1666, 0.1665, 0.0536], ["Ga", 0.3348, 0.5008, 0.0535], ["Ga", 0.4997, 0.8345, 0.0533], ["Ga", 0.5001, 0.3331, 0.0528], ["Ga", 0.6661, 0.6671, 0.0529], ["Ga", 0.8328, 0.9993, 0.0536], ["Ga", 0.6676, 0.1674, 0.0536], ["Ga", 0.8334, 0.4998, 0.0539], ["Ga", 0.0016, 0.8341, 0.0539], ["Ga", 0.0007, 0.3329, 0.0542], ["N", 0.0, 0.5, 0.0671], ["N", 0.1667, 0.8333, 0.0671], ["N", 0.0, 0.0, 0.0671], ["N", 0.1667, 0.3333, 0.0671], ["N", 0.3333, 0.6667, 0.0671], ["N", 0.3333, 0.1667, 0.0671], ["N", 0.5, 0.5, 0.0671], ["N", 0.6667, 0.8333, 0.0671], ["N", 0.5, 0.0, 0.0671], ["N", 0.6667, 0.3333, 0.0671], ["N", 0.8333, 0.6667, 0.0671], ["N", 0.8333, 0.1667, 0.0671], ["Ga", 0.0, 0.5, 0.1077], ["Ga", 0.1667, 0.8333, 0.1077], ["Ga", 0.0, 0.0, 0.1077], ["Ga", 0.1667, 0.3333, 0.1077], ["Ga", 0.3333, 0.6667, 0.1077], ["Ga", 0.3333, 0.1667, 0.1077], ["Ga", 0.5, 0.5, 0.1077], ["Ga", 0.6667, 0.8333, 0.1077], ["Ga", 0.5, 0.0, 0.1077], ["Ga", 0.6667, 0.3333, 0.1077], ["Ga", 0.8333, 0.6667, 0.1077], ["Ga", 0.8333, 0.1667, 0.1077], ["N", 0.1667, 0.6667, 0.121], ["N", 0.3333, 1.0, 0.121], ["N", 0.1667, 0.1667, 0.121], ["N", 0.3333, 0.5, 0.121], ["N", 0.5, 0.8333, 0.121], ["N", 0.5, 0.3333, 0.121], ["N", 0.6667, 0.6667, 0.121], ["N", 0.8333, 1.0, 0.121], ["N", 0.6667, 0.1667, 0.121], ["N", 0.8333, 0.5, 0.121], ["N", 0.0, 0.8333, 0.121], ["N", 1.0, 0.3333, 0.121], ["Ga", 0.1667, 0.6667, 0.1616], ["Ga", 0.3333, 1.0, 0.1616], ["Ga", 0.1667, 0.1667, 0.1616], ["Ga", 0.3333, 0.5, 0.1616], ["Ga", 0.5, 0.8333, 0.1616], ["Ga", 0.5, 0.3333, 0.1616], ["Ga", 0.6667, 0.6667, 0.1616], ["Ga", 0.8333, 1.0, 0.1616], ["Ga", 0.6667, 0.1667, 0.1616], ["Ga", 0.8333, 0.5, 0.1616], ["Ga", 0.0, 0.8333, 0.1616], ["Ga", 1.0, 0.3333, 0.1616], ["N", 0.0, 0.5, 0.1749], ["N", 0.1667, 0.8333, 0.1749], ["N", 0.0, 0.0, 0.1749], ["N", 0.1667, 0.3333, 0.1749], ["N", 0.3333, 0.6667, 0.1749], ["N", 0.3333, 0.1667, 0.1749], ["N", 0.5, 0.5, 0.1749], ["N", 0.6667, 0.8333, 0.1749], ["N", 0.5, 0.0, 0.1749], ["N", 0.6667, 0.3333, 0.1749], ["N", 0.8333, 0.6667, 0.1749], ["N", 0.8333, 0.1667, 0.1749], ["Ga", 0.0, 0.5, 0.2154], ["Ga", 0.1667, 0.8333, 0.2154], ["Ga", 0.0, 0.0, 0.2154], ["Ga", 0.1667, 0.3333, 0.2154], ["Ga", 0.3333, 0.6667, 0.2154], ["Ga", 0.3333, 0.1667, 0.2154], ["Ga", 0.5, 0.5, 0.2154], ["Ga", 0.6667, 0.8333, 0.2154], ["Ga", 0.5, 0.0, 0.2154], ["Ga", 0.6667, 0.3333, 0.2154], ["Ga", 0.8333, 0.6667, 0.2154], ["Ga", 0.8333, 0.1667, 0.2154], ["N", 0.1667, 0.6667, 0.2287], ["N", 0.3333, 1.0, 0.2287], ["N", 0.1667, 0.1667, 0.2287], ["N", 0.3333, 0.5, 0.2287], ["N", 0.5, 0.8333, 0.2287], ["N", 0.5, 0.3333, 0.2287], ["N", 0.6667, 0.6667, 0.2287], ["N", 0.8333, 1.0, 0.2287], ["N", 0.6667, 0.1667, 0.2287], ["N", 0.8333, 0.5, 0.2287], ["N", 0.0, 0.8333, 0.2287], ["N", 1.0, 0.3333, 0.2287], ["H", 0.3333, 1.0, 0.2499], ["H", 0.1667, 0.1667, 0.2499], ["H", 0.3333, 0.5, 0.2499], ["H", 0.5, 0.8333, 0.2499], ["H", 0.6667, 0.6667, 0.2499], ["H", 0.6667, 0.1667, 0.2499], ["H", 0.8333, 0.5, 0.2499], ["H", 0.0, 0.8333, 0.2499], ["H", 1.0, 0.3333, 0.2499], ["O", 0.4716, 0.7964, 0.8339], ["Y", 0.4851, 0.2903, 0.9387], ["Y", 0.3795, 0.5438, 0.9315], ["O", 0.8274, 0.677, 0.7284], ["Y", 0.146, 0.957, 0.941], ["O", 0.7662, 0.8404, 0.8433], ["O", 0.4972, 0.4763, 0.9589], ["Y", 0.0533, 0.8048, 0.8044], ["O", 0.655, 0.8119, 0.6197], ["O", 0.6552, 0.6959, 0.6688], ["O", 0.4657, 0.738, 0.9062], ["O", 0.2799, 0.9914, 0.8003], ["Nb", 0.9288, 0.9274, 0.8662], ["O", 0.3454, 0.6673, 0.9617], ["Y", 0.3931, 0.2461, 0.8001], ["O", 0.819, 0.4082, 0.7764], ["O", 0.8562, 0.5543, 0.6754], ["Y", 0.6564, 0.1966, 0.7558], ["O", 0.1548, 0.4517, 0.8551], ["O", 0.4971, 0.5118, 0.6227], ["O", 0.6589, 0.5094, 0.8462], ["O", 0.0216, 0.1756, 0.9156], ["Y", 0.4699, 0.7551, 0.7666], ["Y", 0.4848, 0.0122, 0.8231], ["O", 0.9801, 0.9719, 0.9623], ["O", 0.1905, 0.7484, 0.6781], ["Y", 0.0203, 0.627, 0.6445], ["Y", 0.4525, 0.1987, 0.7065], ["O", 0.513, 0.021, 0.6168], ["O", 0.0457, 0.6094, 0.8144], ["O", 0.0012, 0.1089, 0.8577], ["Y", 0.1855, 0.2963, 0.8754], ["O", 0.0658, 0.5626, 0.7244], ["O", 0.9364, 0.6053, 0.9109], ["O", 0.3215, 0.2926, 0.8415], ["O", 0.6584, 0.3417, 0.6206], ["Y", 0.7897, 0.4463, 0.8225], ["O", 0.1927, 0.3514, 0.6202], ["O", 0.6441, 0.0767, 0.8584], ["O", 0.51, 0.0469, 0.7226], ["O", 0.9909, 0.46, 0.6188], ["Nb", 0.0291, 0.3124, 0.938], ["O", 0.3597, 0.0491, 0.8578], ["O", 0.5167, 0.9757, 0.7783], ["O", 0.8753, 0.0626, 0.6697], ["O", 0.3021, 0.1501, 0.9609], ["O", 0.7696, 0.2372, 0.6684], ["Y", 0.0602, 0.5546, 0.7693], ["Nb", 0.214, 0.9069, 0.8764], ["O", 0.9902, 0.0464, 0.6179], ["Y", 0.3495, 0.8941, 0.648], ["O", 0.6386, 0.8569, 0.9614], ["O", 0.632, 0.7059, 0.7667], ["Y", 0.4969, 0.3209, 0.8648], ["Y", 0.8595, 0.8814, 0.6446], ["O", 0.0051, 0.4863, 0.9625], ["O", 0.2999, 0.9272, 0.9108], ["O", 0.5385, 0.4559, 0.7906], ["Y", 0.6467, 0.6504, 0.8152], ["Y", 0.034, 0.5104, 0.8839], ["O", 0.5107, 0.0598, 0.9627], ["Y", 0.6724, 0.5166, 0.652], ["Nb", 0.3207, 0.33, 0.6465], ["O", 0.8797, 0.1824, 0.9624], ["Y", 0.2495, 0.6303, 0.83], ["O", 0.4992, 0.8328, 0.6688], ["Y", 0.7079, 0.5243, 0.7598], ["Nb", 0.4985, 0.6954, 0.6456], ["O", 0.4713, 0.3519, 0.6716], ["Y", 0.4295, 0.8686, 0.9403], ["Y", 0.6684, 0.7309, 0.7178], ["O", 0.6861, 0.0446, 0.9095], ["O", 0.1642, 0.4557, 0.9114], ["Y", 0.6881, 0.0404, 0.6977], ["O", 0.3352, 0.2054, 0.6217], ["O", 0.6595, 0.358, 0.7245], ["O", 0.3585, 0.5309, 0.6643], ["O", 0.8741, 0.6688, 0.9631], ["O", 0.3643, 0.7088, 0.621], ["O", 0.8352, 0.3611, 0.8619], ["Y", 0.3202, 0.9716, 0.7553], ["O", 0.2034, 0.8302, 0.9632], ["O", 0.8031, 0.8782, 0.8965], ["Y", 0.9913, 0.266, 0.6451], ["O", 0.1884, 0.7304, 0.8659], ["O", 0.5878, 0.2501, 0.8998], ["O", 0.4986, 0.1057, 0.6657], ["O", 0.98, 0.8737, 0.6803], ["O", 0.2027, 0.0093, 0.7194], ["O", 0.8277, 0.6527, 0.7991], ["Y", 0.2462, 0.5997, 0.6956], ["Y", 0.6079, 0.8657, 0.8744], ["O", 0.0546, 0.4399, 0.6745], ["O", 0.0448, 0.863, 0.8477], ["O", 0.8453, 0.672, 0.6226], ["O", 0.2681, 0.6055, 0.7846], ["O", 0.8105, 0.2093, 0.7266], ["O", 0.8819, 0.3369, 0.9148], ["O", 0.7925, 0.1656, 0.6181], ["O", 0.3902, 0.3575, 0.9019], ["O", 0.6976, 0.3748, 0.9587], ["O", 0.1686, 0.8228, 0.6209], ["Nb", 0.6469, 0.1839, 0.6377], ["O", 0.4398, 0.699, 0.7239], ["Y", 0.0401, 0.766, 0.7118], ["Y", 0.8178, 0.9804, 0.9371], ["Y", 0.0179, 0.0545, 0.7007], ["O", 0.1728, 0.2311, 0.6713], ["O", 0.1819, 0.3598, 0.9619], ["O", 0.0889, 0.959, 0.8956], ["Y", 0.873, 0.4017, 0.7024], ["Nb", 0.722, 0.2066, 0.8888], ["O", 0.1101, 0.7717, 0.7609], ["Nb", 0.8757, 0.5244, 0.9449], ["O", 0.7939, 0.9443, 0.7191], ["O", 0.5724, 0.241, 0.8191], ["O", 0.4347, 0.1975, 0.7572]]}, "structure_after_r2scan": {"lattice_angstrom": [[9.567, 5.524, 0.0], [-9.567, 5.524, 0.0], [0.0, 0.0, 48.22]], "sites_fractional": [["Ga", 0.9996, 0.4923, 0.5827], ["Ga", 0.1653, 0.834, 0.5828], ["Ga", 0.0002, 0.0081, 0.5822], ["Ga", 0.1698, 0.3346, 0.5825], ["Ga", 0.3327, 0.6699, 0.5827], ["Ga", 0.3322, 0.1699, 0.583], ["Ga", 0.4999, 0.5026, 0.5835], ["Ga", 0.664, 0.8315, 0.5814], ["Ga", 0.4995, 0.0008, 0.5785], ["Ga", 0.6666, 0.3379, 0.5802], ["Ga", 0.835, 0.6685, 0.5834], ["Ga", 0.8274, 0.163, 0.5801], ["N", 0.1647, 0.6652, 0.5693], ["N", 0.331, 0.0025, 0.5691], ["N", 0.1692, 0.1698, 0.5683], ["N", 0.3349, 0.5041, 0.5695], ["N", 0.499, 0.8332, 0.5679], ["N", 0.4991, 0.3364, 0.5691], ["N", 0.6674, 0.6651, 0.5691], ["N", 0.8278, 0.9976, 0.5678], ["N", 0.6648, 0.1711, 0.5672], ["N", 0.8358, 0.5023, 0.5692], ["N", 0.9996, 0.8371, 0.5697], ["N", 0.9998, 0.3276, 0.5686], ["Ga", 0.1666, 0.6665, 0.5286], ["Ga", 0.3319, 0.0005, 0.5282], ["Ga", 0.167, 0.1672, 0.5282], ["Ga", 0.3337, 0.5007, 0.5286], ["Ga", 0.4999, 0.8325, 0.5276], ["Ga", 0.4993, 0.3338, 0.5283], ["Ga", 0.6669, 0.6659, 0.5285], ["Ga", 0.8327, 0.9993, 0.5278], ["Ga", 0.6669, 0.1677, 0.5271], ["Ga", 0.8343, 0.5011, 0.5284], ["Ga", 0.9998, 0.8338, 0.5288], ["Ga", 0.0006, 0.3328, 0.5281], ["N", 0.0, 0.5, 0.5147], ["N", 0.1667, 0.8333, 0.5147], ["N", 0.0, 0.0, 0.5147], ["N", 0.1667, 0.3333, 0.5147], ["N", 0.3333, 0.6667, 0.5147], ["N", 0.3333, 0.1667, 0.5147], ["N", 0.5, 0.5, 0.5147], ["N", 0.6667, 0.8333, 0.5147], ["N", 0.5, 0.0, 0.5147], ["N", 0.6667, 0.3333, 0.5147], ["N", 0.8333, 0.6667, 0.5147], ["N", 0.8333, 0.1667, 0.5147], ["Ga", 0.0, 0.5, 0.4741], ["Ga", 0.1667, 0.8333, 0.4741], ["Ga", 0.0, 0.0, 0.4741], ["Ga", 0.1667, 0.3333, 0.4741], ["Ga", 0.3333, 0.6667, 0.4741], ["Ga", 0.3333, 0.1667, 0.4741], ["Ga", 0.5, 0.5, 0.4741], ["Ga", 0.6667, 0.8333, 0.4741], ["Ga", 0.5, 0.0, 0.4741], ["Ga", 0.6667, 0.3333, 0.4741], ["Ga", 0.8333, 0.6667, 0.4741], ["Ga", 0.8333, 0.1667, 0.4741], ["N", 0.1667, 0.6667, 0.4609], ["N", 0.3333, 1.0, 0.4609], ["N", 0.1667, 0.1667, 0.4609], ["N", 0.3333, 0.5, 0.4609], ["N", 0.5, 0.8333, 0.4609], ["N", 0.5, 0.3333, 0.4609], ["N", 0.6667, 0.6667, 0.4609], ["N", 0.8333, 1.0, 0.4609], ["N", 0.6667, 0.1667, 0.4609], ["N", 0.8333, 0.5, 0.4609], ["N", 0.0, 0.8333, 0.4609], ["N", 1.0, 0.3333, 0.4609], ["Ga", 0.1667, 0.6667, 0.4203], ["Ga", 0.3333, 1.0, 0.4203], ["Ga", 0.1667, 0.1667, 0.4203], ["Ga", 0.3333, 0.5, 0.4203], ["Ga", 0.5, 0.8333, 0.4203], ["Ga", 0.5, 0.3333, 0.4203], ["Ga", 0.6667, 0.6667, 0.4203], ["Ga", 0.8333, 1.0, 0.4203], ["Ga", 0.6667, 0.1667, 0.4203], ["Ga", 0.8333, 0.5, 0.4203], ["Ga", 0.0, 0.8333, 0.4203], ["Ga", 1.0, 0.3333, 0.4203], ["N", 0.0, 0.5, 0.407], ["N", 0.1667, 0.8333, 0.407], ["N", 0.0, 0.0, 0.407], ["N", 0.1667, 0.3333, 0.407], ["N", 0.3333, 0.6667, 0.407], ["N", 0.3333, 0.1667, 0.407], ["N", 0.5, 0.5, 0.407], ["N", 0.6667, 0.8333, 0.407], ["N", 0.5, 0.0, 0.407], ["N", 0.6667, 0.3333, 0.407], ["N", 0.8333, 0.6667, 0.407], ["N", 0.8333, 0.1667, 0.407], ["Ga", 0.0, 0.5, 0.3664], ["Ga", 0.1667, 0.8333, 0.3664], ["Ga", 0.0, 0.0, 0.3664], ["Ga", 0.1667, 0.3333, 0.3664], ["Ga", 0.3333, 0.6667, 0.3664], ["Ga", 0.3333, 0.1667, 0.3664], ["Ga", 0.5, 0.5, 0.3664], ["Ga", 0.6667, 0.8333, 0.3664], ["Ga", 0.5, 0.0, 0.3664], ["Ga", 0.6667, 0.3333, 0.3664], ["Ga", 0.8333, 0.6667, 0.3664], ["Ga", 0.8333, 0.1667, 0.3664], ["N", 0.1667, 0.6667, 0.3532], ["N", 0.3333, 1.0, 0.3532], ["N", 0.1667, 0.1667, 0.3532], ["N", 0.3333, 0.5, 0.3532], ["N", 0.5, 0.8333, 0.3532], ["N", 0.5, 0.3333, 0.3532], ["N", 0.6667, 0.6667, 0.3532], ["N", 0.8333, 1.0, 0.3532], ["N", 0.6667, 0.1667, 0.3532], ["N", 0.8333, 0.5, 0.3532], ["N", 0.0, 0.8333, 0.3532], ["N", 1.0, 0.3333, 0.3532], ["H", 0.3333, 1.0, 0.332], ["H", 0.1667, 0.1667, 0.332], ["H", 0.3333, 0.5, 0.332], ["H", 0.5, 0.8333, 0.332], ["H", 0.6667, 0.6667, 0.332], ["H", 0.6667, 0.1667, 0.332], ["H", 0.8333, 0.5, 0.332], ["H", 0.0, 0.8333, 0.332], ["H", 1.0, 0.3333, 0.332], ["Ga", 0.0069, 0.4974, 0.002], ["Ga", 0.1645, 0.825, 0.0005], ["Ga", 0.9975, 0.9958, 0.0004], ["Ga", 0.1721, 0.3348, 0.0011], ["Ga", 0.3362, 0.6672, 0.9988], ["Ga", 0.3281, 0.1596, 0.9998], ["Ga", 0.5015, 0.4965, 0.9973], ["Ga", 0.6599, 0.8344, 0.9988], ["Ga", 0.4995, 0.0072, 0.9988], ["Ga", 0.673, 0.3354, 0.9994], ["Ga", 0.8355, 0.6727, 0.0015], ["Ga", 0.8372, 0.1649, 0.0], ["N", 0.17, 0.662, 0.0141], ["N", 0.3296, 0.9966, 0.0137], ["N", 0.1651, 0.1652, 0.0132], ["N", 0.3394, 0.5012, 0.0128], ["N", 0.4974, 0.8377, 0.0131], ["N", 0.5018, 0.3292, 0.0117], ["N", 0.664, 0.6665, 0.0119], ["N", 0.831, 0.9968, 0.0133], ["N", 0.673, 0.1706, 0.0124], ["N", 0.838, 0.5024, 0.0128], ["N", 0.0014, 0.833, 0.0146], ["N", 0.0029, 0.3303, 0.0139], ["Ga", 0.1681, 0.6667, 0.0541], ["Ga", 0.333, 0.9995, 0.0537], ["Ga", 0.1664, 0.1662, 0.0537], ["Ga", 0.3348, 0.5011, 0.0533], ["Ga", 0.4994, 0.8341, 0.0532], ["Ga", 0.5, 0.3329, 0.053], ["Ga", 0.6655, 0.6668, 0.0531], ["Ga", 0.8327, 0.9992, 0.0536], ["Ga", 0.6673, 0.1668, 0.0534], ["Ga", 0.8338, 0.5002, 0.0538], ["Ga", 0.0007, 0.8337, 0.0543], ["Ga", 0.0003, 0.3325, 0.0542], ["N", 0.0, 0.5, 0.0671], ["N", 0.1667, 0.8333, 0.0671], ["N", 0.0, 0.0, 0.0671], ["N", 0.1667, 0.3333, 0.0671], ["N", 0.3333, 0.6667, 0.0671], ["N", 0.3333, 0.1667, 0.0671], ["N", 0.5, 0.5, 0.0671], ["N", 0.6667, 0.8333, 0.0671], ["N", 0.5, 0.0, 0.0671], ["N", 0.6667, 0.3333, 0.0671], ["N", 0.8333, 0.6667, 0.0671], ["N", 0.8333, 0.1667, 0.0671], ["Ga", 0.0, 0.5, 0.1077], ["Ga", 0.1667, 0.8333, 0.1077], ["Ga", 0.0, 0.0, 0.1077], ["Ga", 0.1667, 0.3333, 0.1077], ["Ga", 0.3333, 0.6667, 0.1077], ["Ga", 0.3333, 0.1667, 0.1077], ["Ga", 0.5, 0.5, 0.1077], ["Ga", 0.6667, 0.8333, 0.1077], ["Ga", 0.5, 0.0, 0.1077], ["Ga", 0.6667, 0.3333, 0.1077], ["Ga", 0.8333, 0.6667, 0.1077], ["Ga", 0.8333, 0.1667, 0.1077], ["N", 0.1667, 0.6667, 0.121], ["N", 0.3333, 1.0, 0.121], ["N", 0.1667, 0.1667, 0.121], ["N", 0.3333, 0.5, 0.121], ["N", 0.5, 0.8333, 0.121], ["N", 0.5, 0.3333, 0.121], ["N", 0.6667, 0.6667, 0.121], ["N", 0.8333, 1.0, 0.121], ["N", 0.6667, 0.1667, 0.121], ["N", 0.8333, 0.5, 0.121], ["N", 0.0, 0.8333, 0.121], ["N", 1.0, 0.3333, 0.121], ["Ga", 0.1667, 0.6667, 0.1616], ["Ga", 0.3333, 1.0, 0.1616], ["Ga", 0.1667, 0.1667, 0.1616], ["Ga", 0.3333, 0.5, 0.1616], ["Ga", 0.5, 0.8333, 0.1616], ["Ga", 0.5, 0.3333, 0.1616], ["Ga", 0.6667, 0.6667, 0.1616], ["Ga", 0.8333, 1.0, 0.1616], ["Ga", 0.6667, 0.1667, 0.1616], ["Ga", 0.8333, 0.5, 0.1616], ["Ga", 0.0, 0.8333, 0.1616], ["Ga", 1.0, 0.3333, 0.1616], ["N", 0.0, 0.5, 0.1749], ["N", 0.1667, 0.8333, 0.1749], ["N", 0.0, 0.0, 0.1749], ["N", 0.1667, 0.3333, 0.1749], ["N", 0.3333, 0.6667, 0.1749], ["N", 0.3333, 0.1667, 0.1749], ["N", 0.5, 0.5, 0.1749], ["N", 0.6667, 0.8333, 0.1749], ["N", 0.5, 0.0, 0.1749], ["N", 0.6667, 0.3333, 0.1749], ["N", 0.8333, 0.6667, 0.1749], ["N", 0.8333, 0.1667, 0.1749], ["Ga", 0.0, 0.5, 0.2154], ["Ga", 0.1667, 0.8333, 0.2154], ["Ga", 0.0, 0.0, 0.2154], ["Ga", 0.1667, 0.3333, 0.2154], ["Ga", 0.3333, 0.6667, 0.2154], ["Ga", 0.3333, 0.1667, 0.2154], ["Ga", 0.5, 0.5, 0.2154], ["Ga", 0.6667, 0.8333, 0.2154], ["Ga", 0.5, 0.0, 0.2154], ["Ga", 0.6667, 0.3333, 0.2154], ["Ga", 0.8333, 0.6667, 0.2154], ["Ga", 0.8333, 0.1667, 0.2154], ["N", 0.1667, 0.6667, 0.2287], ["N", 0.3333, 1.0, 0.2287], ["N", 0.1667, 0.1667, 0.2287], ["N", 0.3333, 0.5, 0.2287], ["N", 0.5, 0.8333, 0.2287], ["N", 0.5, 0.3333, 0.2287], ["N", 0.6667, 0.6667, 0.2287], ["N", 0.8333, 1.0, 0.2287], ["N", 0.6667, 0.1667, 0.2287], ["N", 0.8333, 0.5, 0.2287], ["N", 0.0, 0.8333, 0.2287], ["N", 1.0, 0.3333, 0.2287], ["H", 0.3333, 1.0, 0.2499], ["H", 0.1667, 0.1667, 0.2499], ["H", 0.3333, 0.5, 0.2499], ["H", 0.5, 0.8333, 0.2499], ["H", 0.6667, 0.6667, 0.2499], ["H", 0.6667, 0.1667, 0.2499], ["H", 0.8333, 0.5, 0.2499], ["H", 0.0, 0.8333, 0.2499], ["H", 1.0, 0.3333, 0.2499], ["O", 0.4649, 0.7649, 0.8318], ["Y", 0.4875, 0.2838, 0.9389], ["Y", 0.3708, 0.5298, 0.9322], ["O", 0.8172, 0.6587, 0.7284], ["Y", 0.1509, 0.9558, 0.941], ["O", 0.7662, 0.8201, 0.8429], ["O", 0.4924, 0.4676, 0.9592], ["Y", 0.0456, 0.7838, 0.8045], ["O", 0.6516, 0.8045, 0.6196], ["O", 0.6512, 0.6837, 0.6688], ["O", 0.4668, 0.7134, 0.9049], ["O", 0.2719, 0.9735, 0.8002], ["Nb", 0.9275, 0.9039, 0.8666], ["O", 0.3491, 0.6705, 0.9609], ["Y", 0.3843, 0.2235, 0.8008], ["O", 0.8078, 0.3872, 0.776], ["O", 0.8537, 0.5389, 0.6755], ["Y", 0.6459, 0.1758, 0.7552], ["O", 0.1387, 0.4211, 0.8547], ["O", 0.4973, 0.5063, 0.6228], ["O", 0.6519, 0.4967, 0.8464], ["O", 0.0345, 0.1589, 0.9175], ["Y", 0.4553, 0.731, 0.7669], ["Y", 0.4763, 0.9879, 0.8231], ["O", 0.9839, 0.9686, 0.9627], ["O", 0.1822, 0.7279, 0.6771], ["Y", 0.0138, 0.6323, 0.6436], ["Y", 0.4451, 0.1829, 0.706], ["O", 0.5099, 0.0113, 0.6168], ["O", 0.0364, 0.5869, 0.8144], ["O", 1.0, 0.0862, 0.8587], ["Y", 0.1823, 0.2761, 0.876], ["O", 0.0555, 0.5484, 0.7242], ["O", 0.9141, 0.571, 0.911], ["O", 0.3175, 0.2705, 0.8424], ["O", 0.6569, 0.3342, 0.6208], ["Y", 0.773, 0.4267, 0.8214], ["O", 0.1889, 0.343, 0.6209], ["O", 0.6394, 0.0477, 0.8572], ["O", 0.5002, 0.0292, 0.7219], ["O", 0.9944, 0.4636, 0.62], ["Nb", 0.0274, 0.2956, 0.9376], ["O", 0.3496, 0.0122, 0.858], ["O", 0.5043, 0.9539, 0.7778], ["O", 0.8706, 0.0463, 0.67], ["O", 0.3058, 0.147, 0.9615], ["O", 0.7612, 0.2184, 0.6686], ["Y", 0.0486, 0.5337, 0.7692], ["Nb", 0.2064, 0.8749, 0.8778], ["O", 0.9852, 0.0402, 0.6184], ["Y", 0.347, 0.881, 0.6484], ["O", 0.6433, 0.8539, 0.9614], ["O", 0.6154, 0.6775, 0.7666], ["Y", 0.4973, 0.3065, 0.8652], ["Y", 0.8541, 0.8699, 0.6443], ["O", 0.9963, 0.4744, 0.9624], ["O", 0.2946, 0.8994, 0.9119], ["O", 0.5424, 0.4322, 0.7925], ["Y", 0.6402, 0.6355, 0.8144], ["Y", 0.0156, 0.4796, 0.8828], ["O", 0.497, 0.0433, 0.9621], ["Y", 0.6693, 0.5055, 0.6523], ["Nb", 0.3172, 0.3193, 0.6467], ["O", 0.8757, 0.1705, 0.9618], ["Y", 0.2384, 0.6016, 0.8299], ["O", 0.4978, 0.8209, 0.669], ["Y", 0.6977, 0.5025, 0.7593], ["Nb", 0.4956, 0.6832, 0.6453], ["O", 0.4698, 0.3433, 0.6716], ["Y", 0.4607, 0.868, 0.9373], ["Y", 0.6581, 0.7123, 0.7177], ["O", 0.6678, 0.0114, 0.9091], ["O", 0.1566, 0.4399, 0.9111], ["Y", 0.6822, 0.0226, 0.6974], ["O", 0.3351, 0.2003, 0.6212], ["O", 0.6495, 0.3376, 0.724], ["O", 0.3543, 0.518, 0.6642], ["O", 0.844, 0.6668, 0.9627], ["O", 0.3618, 0.6995, 0.6211], ["O", 0.8118, 0.3372, 0.861], ["Y", 0.3103, 0.9538, 0.755], ["O", 0.1408, 0.7922, 0.9636], ["O", 0.8001, 0.8567, 0.8965], ["Y", 0.9854, 0.2469, 0.6455], ["O", 0.1782, 0.6981, 0.8666], ["O", 0.5778, 0.2231, 0.8999], ["O", 0.4916, 0.0941, 0.6653], ["O", 0.975, 0.8538, 0.6791], ["O", 0.189, 0.9881, 0.7198], ["O", 0.8217, 0.6363, 0.7981], ["Y", 0.2363, 0.5787, 0.6955], ["Y", 0.6069, 0.8397, 0.8731], ["O", 0.05, 0.3999, 0.6787], ["O", 0.0385, 0.834, 0.8484], ["O", 0.8407, 0.6662, 0.6225], ["O", 0.2541, 0.578, 0.7843], ["O", 0.8011, 0.1898, 0.7269], ["O", 0.8774, 0.2911, 0.9103], ["O", 0.7905, 0.161, 0.6179], ["O", 0.387, 0.34, 0.9023], ["O", 0.7009, 0.3716, 0.9589], ["O", 0.1705, 0.824, 0.6207], ["Nb", 0.642, 0.1737, 0.6375], ["O", 0.4287, 0.6765, 0.7242], ["Y", 0.029, 0.7436, 0.7117], ["Y", 0.8216, 0.9646, 0.9365], ["Y", 0.0136, 0.0341, 0.7006], ["O", 0.173, 0.2092, 0.6712], ["O", 0.1789, 0.3547, 0.9624], ["O", 0.0819, 0.931, 0.8962], ["Y", 0.8677, 0.3819, 0.7022], ["Nb", 0.7104, 0.1791, 0.8878], ["O", 0.1033, 0.7522, 0.7612], ["Nb", 0.876, 0.5336, 0.9475], ["O", 0.7867, 0.9246, 0.7188], ["O", 0.559, 0.217, 0.8213], ["O", 0.4255, 0.1798, 0.7571]]}, "definitions": "The barrier for holes is the channel's valence edge less the insulator's, and that for electrons is the insulator's conduction edge less the channel's. By our own rule, the glass's valence edge passes over one filled level for every 20 anions, which in oxides usually puts it 0.2 to 0.7 eV under the highest, and with nitrogen can put it further. Its conduction edge passes over up to as many empty levels that are spread over fewer than ten atoms.", "run_times": ["r²SCAN and HSE06 on the channel's crystal (4 atoms): 11 s on 16 vCPUs (Intel Xeon).", "melt, quench and vibrations of the glass with PET-MAD, 6 runs (97 atoms): 916 to 1,839 s each on 4 vCPUs (AMD EPYC, Intel Xeon).", "r²SCAN relaxation of the glass in the DFT code, 6 runs (97 atoms): 87 to 740 s each on 16 vCPUs (AMD EPYC, Intel Xeon).", "levels of the glass in the DFT code, once with HSE06 and twice with dielectric-dependent PBE0, 6 runs (97 atoms): 154 to 542 s each on 16 vCPUs (AMD EPYC, Intel Xeon).", "melt and quench of the insulator on the channel with PET-MAD, 10 runs (285 atoms): 639 to 1,618 s each on 16 vCPUs (AMD EPYC, Intel Xeon).", "r²SCAN relaxation of the stack in the DFT code, 10 runs (375 atoms): 324 to 1,164 s each on 16 vCPUs (AMD EPYC, Intel Xeon)."]}